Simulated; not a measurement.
{"formula": "HgCdTe2", "space_group": "P-4m2", "property": "core-level binding energy in X-ray photoemission", "of": {"line": "Cd 3d5/2"}, "method": {"name": "HSE06 without the valence electrons' spin–orbit coupling, with a core electron taken out of one atom in a supercell of 32 atoms, and the valence electrons relaxed (ΔSCF)", "program": "dft", "known_error": "In our tests without moments, this calculation in HSE06 put 15 measured lines of elements past Ti too low by 0.4 to 2.8 eV, so only differences between one element's crystals should be set against measurements."}, "notes": ["The hole leaves the supercell charged. The DFT code adds 0.19 eV for its periodic images, with the electrons' permittivity of 10.6 to 10.8 that it gives in r²SCAN.", "Counted from the valence band's top, an energy tells as much of that top as of the atom's charge, and a spectrum that is counted from the Fermi level would lie higher.", "If the valence band's top is mainly of the p states of Te, spin–orbit coupling would raise it, and the energy with it, by tenths of an eV.", "The energies are the calculation's own, with no measured line to set their scale. In the supercell, the DFT code's search for a lower state of the electrons was off. Satellites, vibrations and surfaces are left out.", "The remaining notes are on the crystal's structure and ground state.", "The ground state's two gaps alone don't show whether spin–orbit coupling has inverted the bands.", "With spin–orbit coupling a gap in r²SCAN+rVV10 is usually too narrow, unless the bands are inverted, so it needn't be nearer the real one than the gap without."], "caution": "The crystal's structure or ground state is in some doubt; see the notes after the results.", "structure": {"cell": {"a": 4.615, "c": 6.511}, "sites": [["Hg", "1a", 0, 0, 0], ["Cd", "1c", 0.5, 0.5, 0.5], ["Te", "2g", 0, 0.5, 0.2511]], "relaxed_in": "r²SCAN+rVV10", "starting_structure": "an ordered model of a disordered alloy, made by putting other elements into a structure from the Materials Project or the Crystallography Open Database and relaxing it with the learned potential PET-OMat"}, "values": {"binding_energy_from_the_valence_band_top_eV": 402.28, "counted_from": "the valence band's top"}, "ground_state": {"method": "r²SCAN+rVV10", "program": "dft", "energy_above_hull_meV_per_atom": 5, "magnetic_order": "none"}, "notes_on_the_results": {"notes": ["The same calculation in plain r²SCAN gives 404.78 eV. Part of that difference is the core's own, and alike in all of the element's crystals.", "The remaining notes are on the crystal's structure and ground state.", "In r²SCAN+rVV10, a gap as narrow as this crystal's is often half the real one, or less."]}, "run_times": {"this_property": ["HSE06 single point (4 atoms, 64 k-points): 13 s on 16 vCPUs (AMD EPYC).", "r²SCAN DFPT permittivity and Born charges with their ground state (4 atoms, 256 k-points, 1,372-point k-mesh for the density and further k-points of its own for the field's response): 79 s on 4 vCPUs (AMD EPYC).", "pydefect, image-charge correction: 2 s on 4 vCPUs (AMD EPYC).", "HSE06 ΔSCF core-level binding energy from a ground state and a spin-polarised core-hole run (32 atoms, 2×2×2 k-mesh): 15 min on 32 vCPUs (AMD EPYC).", "r²SCAN+rVV10 single point (4 atoms, 64 k-points): 5 s on 4 vCPUs (AMD EPYC).", "r²SCAN single point (4 atoms, 64 k-points): 5 s on 4 vCPUs (AMD EPYC).", "r²SCAN ΔSCF core-level binding energy from a ground state and a spin-polarised core-hole run (32 atoms, 2×2×2 k-mesh): 43 s on 16 vCPUs (AMD EPYC).", "Together these used 8.5 vCPU-hours."]}}